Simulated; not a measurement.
{"formula": "PbGdAgS3", "space_group": "C2/m", "property": "Mössbauer parameters", "of": {"nucleus": "155Gd"}, "method": {"name": "r²SCAN", "program": "dft", "known_error": "In our tests its isomer shifts missed 17 measured ones by 0.02 mm/s on average, of a range of 0.7."}, "notes": ["The parameters are for atoms at rest. Velocities are for the γ ray of 86.5 keV. The coupling is eQVzz, for the ground level's tabulated quadrupole moment Q of +1270 mb (Stone, IAEA, INDC(NDS)-0833, 2021).", "The isomer shift is against a source in SmPd₃, from the density at the nucleus by a straight line that is fitted to the measured shifts of 17 sites. Thirteen of those sites are in closely related silicides, and none is in an oxide. In our tests on three metals, Vzz was 0.4 to 1.6 times the measured one.", "Spin–orbit coupling is left out, which can move the gradients at and beside Pb and Gd. In our tests it moved some heavy elements' by next to nothing, and Bi's in Bi₂Se₃ by over half.", "The gradients are those of the magnetic state, whose order, uneven filling of the orbitals or slight distortion can give a site a gradient or an asymmetry that the structure's symmetry forbids.", "The remaining notes are on the crystal's structure and ground state.", "The gap in r²SCAN is typically 20 to 30% too narrow, by our tests.", "With spin–orbit coupling a gap in r²SCAN is usually too narrow, so it needn't be nearer the real one than the gap without.", "r²SCAN can choose the wrong magnetic order, or give one to a crystal that really has none."], "values": {"sites": {"Gd": {"isomer_shift_mm_per_s": 0.51, "quadrupole_coupling_mm_per_s": 0.83, "Vzz_1e21_V_per_m2": 1.89, "asymmetry": 0.28, "Vzz_axis": "at 52° to its shortest bond (to S)"}}}, "structure": {"cell": {"a": 17.433, "b": 3.974, "c": 8.384, "beta": 103.99}, "sites": [["Ag", "4i", 0.0219, 0, 0.7118], ["Pb", "4i", 0.3672, 0, 0.9283], ["Gd", "4i", 0.336, 0, 0.4121], ["S", "2a", 0, 0, 0], ["S", "2d", 0, 0.5, 0.5], ["S", "4i", 0.172, 0, 0.3589], ["S", "4i", 0.1796, 0, 0.8216]], "relaxed_in": "r²SCAN", "starting_structure": "a calculated one from the Open Quantum Materials Database"}, "ground_state": {"method": "r²SCAN", "program": "dft", "energy_above_hull_meV_per_atom": 21, "magnetic_order": "antiferromagnetic"}, "notes_on_the_results": {"notes": ["No hyperfine field is given, since in our tests at Eu and Gd its contact part was 3 to 8 times the whole measured field."]}, "run_times": {"this_property": ["r²SCAN single point with electric field gradients (12 atoms, 160 k-points, spin-polarised): 87 s on 16 vCPUs (Intel Xeon)."]}}